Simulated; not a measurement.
{"material": "amorphous Hf₀.₈Si₀.₂O₂ on Si₃Ge", "family": "amorphous insulators on silicon, germanium and other cubic channels", "design": {"channel": "Si3Ge", "host": "Hf", "guest": "Si", "share": 0.2, "nitrogen": 0}, "what": "one periodic stack of amorphous Hf₀.₈Si₀.₂O₂ and Si₃Ge(001), with two interfaces", "formula": "Hf32Ge24O96Si72", "method": "A stack is periodic, with two abrupt interfaces on Si₃Ge(001), and has no native oxide, interlayer, hydrogen or fixed charge. The insulator has just enough extra anions to take the electrons of the faces' cut bonds. The channel is an unstrained, ordered cell of eight atoms, and not a random alloy. The insulator was melted and quenched between the faces by the learned potential PET-MAD, with every mass set to 25 u, under restraints that keep the channel whole, its back bonds free of anions, the anions apart and the film unpolarised. Then r²SCAN relaxed it for up to about eight steps at one k-point, with the channel's inner planes held, and lined up the two sides by the potentials at their atoms. The insulator's edges are medians over 6 cells of the glass alone, which PET-MAD quenched and r²SCAN relaxed. They are from PBE0 with 1/ε∞ of exact exchange, in one snapshot of PET-MAD's zero-point and 300 K vibrations. The channel's edges are HSE06's at r²SCAN's lattice, with the valence edge raised as spin–orbit coupling raises r²SCAN's. The code is our DFT code, but for the channel's lattice and spin–orbit shift and the glass's ε∞, which are VASP's.", "check_against_measurements": {"summary": "This method failed its check, against internal photoemission from one group on 12 channels and photoemission from seven groups on silicon. Between channels, a change in the insulator's conduction edge over the channel's valence edge was 0.68 eV off (root mean square), where 0.5 was allowed and predicting no change gives 0.70. A change of insulator was 0.69 eV off for electrons, against 0.64, and 0.87 for holes, against 0.92. Without silica, both were about twice as far off as predicting no change. Against internal photoemission, the conduction edges of insulators other than silica lay 0.5 eV too low on silicon, on average, and 0.5 eV too high on germanium. Barriers for holes were 0.7 eV too high on average, and Al₂O₃'s and HfO₂'s on silicon 0.9 to 2.3 eV too high. Nine of the alloy channels weren't compared, SiGe among them. The channel's gap, which the barrier for electrons subtracts, is unchecked, as are the density, the permittivity and the bonds.", "properties": {}}, "caveats": ["The potential feels no long-range field, and it sets where the ions near the interface end up, and so the interface's dipole. Melting eight pairs again in r²SCAN moved their mean barriers by up to 0.7 eV, and the standard errors leave that out.", "A stack has a gap if r²SCAN gives it over 0.3 eV at its one k-point. The others are averaged in, and the mean is unsound if they are the majority.", "By our own rule, a cell is partly crystallised if its cations' strongest Bragg peak is over half a perfect crystal's. Glassy ones have 0.15 to 0.4 of it, and some lie between.", "The hybrid's gaps of these glasses can miss those of real films by about 2 eV either way. Silica's is 9.9 eV against a measured 8.9 (Afanas'ev and Stesmans, 2000)."], "against_photoemission": "This very pair wasn't compared. In the check's Hf₀.₇Si₀.₃O₂ on Si, the insulator's conduction edge over the channel's valence edge is 0.37 eV below the median of 2 series of measurements (whose values span 0.5 eV), and the barrier for holes is 1.20 eV above the median of 2 series of measurements (whose values span 0.6 eV). In the check's Hf₀.₉Si₀.₁O₂ on Si, the insulator's conduction edge over the channel's valence edge is 0.25 eV below one group's measured value, and the barrier for holes is 0.63 eV above one group's measured value. This design may miss by another amount.", "this_stack": {"electron_barrier_ev": 2.262, "hole_barrier_ev": 3.42, "r2scan_gap_at_one_k_point_ev": 1.139}, "mean_of_all_stacks": {"electron_barrier_ev": 2.032, "hole_barrier_ev": 3.651, "percent_with_a_gap": 100.0}, "partly_crystallised": false, "strongest_bragg_peak_of_the_cations": 0.304, "mean_atom_of_the_channel_faces": {"bonds_to_insulator_anions": 2.062, "bonds_to_insulator_cations": 0.0, "bonds_along_the_face": 0.0, "share_with_under_four_bonds": 0.0}, "largest_force_left_ev_angstrom": 0.08, "quench_ps": 13.8, "structure_from_learned_potential": {"lattice_angstrom": [[10.99, 0.0, 0.0], [0.0, 10.99, 0.0], [0.0, 0.0, 30.452]], "sites_fractional": [["Si", 0.0307, 0.0406, 0.4571], ["Si", 0.242, 0.2419, 0.4547], ["Si", 0.9775, 0.4926, 0.4475], ["Si", 0.2776, 0.7744, 0.4527], ["Si", 0.477, 0.9845, 0.4541], ["Si", 0.7791, 0.2798, 0.4508], ["Si", 0.5193, 0.5438, 0.4531], ["Si", 0.7378, 0.74, 0.4536], ["Ge", 0.1286, 0.379, 0.4086], ["Si", 0.376, 0.1288, 0.4086], ["Ge", 0.1232, 0.8806, 0.412], ["Si", 0.3812, 0.6388, 0.4053], ["Ge", 0.6216, 0.3821, 0.411], ["Si", 0.8864, 0.1358, 0.408], ["Ge", 0.6266, 0.8825, 0.4095], ["Si", 0.8699, 0.6317, 0.405], ["Si", 0.006, 0.2548, 0.3608], ["Ge", 0.2505, 0.0026, 0.3622], ["Si", 0.001, 0.7551, 0.3629], ["Ge", 0.2547, 0.5049, 0.3622], ["Si", 0.5003, 0.2525, 0.3633], ["Ge", 0.7565, 0.0064, 0.3632], ["Si", 0.5071, 0.7569, 0.3605], ["Ge", 0.7478, 0.5015, 0.3606], ["Si", 0.1236, 0.1264, 0.3158], ["Si", 0.3764, 0.3736, 0.3158], ["Si", 0.1236, 0.6264, 0.3158], ["Si", 0.3764, 0.8736, 0.3158], ["Si", 0.6236, 0.1264, 0.3158], ["Si", 0.8764, 0.3736, 0.3158], ["Si", 0.6236, 0.6264, 0.3158], ["Si", 0.8764, 0.8736, 0.3158], ["Si", 0.9986, 0.0014, 0.2717], ["Si", 0.2514, 0.2486, 0.2717], ["Si", 0.9986, 0.5014, 0.2717], ["Si", 0.2514, 0.7486, 0.2717], ["Si", 0.4986, 0.0014, 0.2717], ["Si", 0.7514, 0.2486, 0.2717], ["Si", 0.4986, 0.5014, 0.2717], ["Si", 0.7514, 0.7486, 0.2717], ["Ge", 0.1236, 0.3736, 0.2266], ["Si", 0.3764, 0.1264, 0.2266], ["Ge", 0.1236, 0.8736, 0.2266], ["Si", 0.3764, 0.6264, 0.2266], ["Ge", 0.6236, 0.3736, 0.2266], ["Si", 0.8764, 0.1264, 0.2266], ["Ge", 0.6236, 0.8736, 0.2266], ["Si", 0.8764, 0.6264, 0.2266], ["Si", 0.9986, 0.2486, 0.1804], ["Ge", 0.2514, 0.0014, 0.1804], ["Si", 0.9986, 0.7486, 0.1804], ["Ge", 0.2514, 0.5014, 0.1804], ["Si", 0.4986, 0.2486, 0.1804], ["Ge", 0.7514, 0.0014, 0.1804], ["Si", 0.4986, 0.7486, 0.1804], ["Ge", 0.7514, 0.5014, 0.1804], ["Si", 0.1236, 0.1264, 0.1353], ["Si", 0.3764, 0.3736, 0.1353], ["Si", 0.1236, 0.6264, 0.1353], ["Si", 0.3764, 0.8736, 0.1353], ["Si", 0.6236, 0.1264, 0.1353], ["Si", 0.8764, 0.3736, 0.1353], ["Si", 0.6236, 0.6264, 0.1353], ["Si", 0.8764, 0.8736, 0.1353], ["Si", 0.9994, 0.0008, 0.0912], ["Si", 0.2507, 0.248, 0.0902], ["Si", 0.0059, 0.4953, 0.0897], ["Si", 0.2512, 0.7442, 0.0916], ["Si", 0.4999, 0.0013, 0.0889], ["Si", 0.7551, 0.2405, 0.0901], ["Si", 0.4986, 0.4965, 0.0916], ["Si", 0.7494, 0.7495, 0.0915], ["Ge", 0.1249, 0.3617, 0.0405], ["Si", 0.3739, 0.1273, 0.0448], ["Ge", 0.1185, 0.8646, 0.0493], ["Si", 0.3644, 0.6107, 0.0466], ["Ge", 0.6178, 0.3592, 0.0488], ["Si", 0.8818, 0.119, 0.0421], ["Ge", 0.6224, 0.8687, 0.0428], ["Si", 0.8747, 0.6211, 0.0496], ["Si", 0.9783, 0.2614, 0.9943], ["Ge", 0.2483, 0.9863, 0.0041], ["Si", 0.9824, 0.7525, 0.0046], ["Ge", 0.2702, 0.4673, 0.9902], ["Si", 0.4855, 0.2604, 0.9989], ["Ge", 0.7824, 0.9662, 0.9959], ["Si", 0.5139, 0.7068, 0.0077], ["Ge", 0.7494, 0.4877, 0.0069], ["O", 0.24, 0.2298, 0.9151], ["O", 0.6534, 0.1735, 0.6561], ["O", 0.0552, 0.7216, 0.5559], ["Hf", 0.6217, 0.1011, 0.9096], ["Hf", 0.494, 0.2264, 0.6285], ["O", 0.5714, 0.4618, 0.8794], ["O", 0.4835, 0.6851, 0.8758], ["O", 0.3941, 0.6162, 0.7758], ["O", 0.3441, 0.8872, 0.9756], ["O", 0.6178, 0.6038, 0.9955], ["O", 0.9795, 0.0062, 0.5066], ["Hf", 0.3758, 0.403, 0.5465], ["O", 0.804, 0.7789, 0.4998], ["O", 0.3048, 0.3074, 0.4966], ["Si", 0.5187, 0.9002, 0.6054], ["Hf", 0.4577, 0.5401, 0.8347], ["Si", 0.8671, 0.2198, 0.765], ["O", 0.8981, 0.7972, 0.6098], ["Si", 0.7327, 0.6776, 0.7969], ["O", 0.3872, 0.8726, 0.628], ["O", 0.2226, 0.5007, 0.9338], ["O", 0.1897, 0.5097, 0.5488], ["O", 0.1906, 0.238, 0.6996], ["O", 0.8853, 0.9734, 0.6722], ["Si", 0.8353, 0.5653, 0.7128], ["O", 0.1122, 0.4586, 0.6518], ["Hf", 0.0911, 0.3854, 0.714], ["O", 0.8036, 0.7257, 0.8388], ["O", 0.7193, 0.4134, 0.6327], ["O", 0.4694, 0.5423, 0.5869], ["Si", 0.1837, 0.0951, 0.9142], ["O", 0.9293, 0.6446, 0.6841], ["O", 0.3764, 0.8789, 0.4684], ["O", 0.254, 0.794, 0.8125], ["Si", 0.9681, 0.911, 0.6357], ["Hf", 0.0735, 0.1577, 0.8136], ["O", 0.1485, 0.0532, 0.9636], ["Hf", 0.0991, 0.6425, 0.9065], ["O", 0.2221, 0.6559, 0.6399], ["O", 0.9653, 0.2612, 0.6285], ["O", 0.273, 0.9855, 0.893], ["Hf", 0.8996, 0.8686, 0.5456], ["O", 0.4469, 0.9854, 0.808], ["O", 0.8025, 0.4561, 0.8587], ["Hf", 0.1882, 0.3697, 0.8786], ["O", 0.8042, 0.3365, 0.7892], ["O", 0.6879, 0.5914, 0.702], ["Si", 0.2853, 0.128, 0.7036], ["O", 0.425, 0.8318, 0.7263], ["O", 0.0757, 0.0735, 0.8762], ["O", 0.9916, 0.9972, 0.5935], ["O", 0.4507, 0.623, 0.6792], ["O", 0.8395, 0.6014, 0.7672], ["O", 0.7003, 0.4975, 0.5268], ["O", 0.7366, 0.2173, 0.4959], ["Hf", 0.9477, 0.1598, 0.5624], ["O", 0.5244, 0.9532, 0.9081], ["O", 0.1383, 0.1397, 0.4679], ["O", 0.6226, 0.1666, 0.7994], ["Hf", 0.2045, 0.6244, 0.7788], ["Hf", 0.2702, 0.8149, 0.6724], ["O", 0.063, 0.4976, 0.7666], ["Hf", 0.9534, 0.4901, 0.8227], ["O", 0.2294, 0.7005, 0.4959], ["Hf", 0.6639, 0.3295, 0.8376], ["O", 0.049, 0.6742, 0.967], ["O", 0.036, 0.3281, 0.8413], ["O", 0.6163, 0.6566, 0.4704], ["Hf", 0.5921, 0.5429, 0.6428], ["O", 0.766, 0.9993, 0.9386], ["Hf", 0.424, 0.1957, 0.812], ["O", 0.5055, 0.2764, 0.5634], ["O", 0.4598, 0.5226, 0.5022], ["O", 0.7408, 0.4838, 0.946], ["O", 0.882, 0.423, 0.703], ["O", 0.7213, 0.733, 0.9214], ["O", 0.2899, 0.3693, 0.6051], ["O", 0.7712, 0.2336, 0.5821], ["Hf", 0.8133, 0.2814, 0.6608], ["O", 0.0138, 0.2555, 0.7564], ["O", 0.873, 0.3678, 0.9898], ["O", 0.7768, 0.0015, 0.5529], ["Hf", 0.308, 0.4968, 0.6578], ["Si", 0.1256, 0.6261, 0.5235], ["Hf", 0.6038, 0.6039, 0.9231], ["Hf", 0.8162, 0.8515, 0.8908], ["O", 0.9505, 0.5198, 0.5949], ["O", 0.5439, 0.8088, 0.5643], ["O", 0.2503, 0.4832, 0.7198], ["O", 0.0008, 0.816, 0.8875], ["O", 0.7486, 0.2435, 0.8903], ["O", 0.4002, 0.3691, 0.9786], ["O", 0.9946, 0.2481, 0.9412], ["Hf", 0.6271, 0.9868, 0.7982], ["O", 0.2358, 0.985, 0.7046], ["O", 0.5124, 0.1996, 0.8701], ["O", 0.8126, 0.182, 0.7175], ["O", 0.6218, 0.8857, 0.6444], ["O", 0.012, 0.4798, 0.8956], ["O", 0.8764, 0.3898, 0.4603], ["Hf", 0.5852, 0.6354, 0.5461], ["O", 0.8964, 0.1115, 0.8], ["O", 0.5402, 0.0468, 0.496], ["O", 0.3798, 0.1367, 0.6636], ["O", 0.0261, 0.5694, 0.4895], ["Hf", 0.0949, 0.3734, 0.5892], ["Hf", 0.0296, 0.6541, 0.6284], ["Hf", 0.1487, 0.8879, 0.8563], ["O", 0.1186, 0.2064, 0.5679], ["O", 0.4688, 0.7056, 0.956], ["Hf", 0.6429, 0.1236, 0.5421], ["O", 0.0725, 0.6305, 0.8342], ["O", 0.6614, 0.7883, 0.7715], ["O", 0.6182, 0.5822, 0.7966], ["Hf", 0.8627, 0.3701, 0.9169], ["O", 0.2481, 0.2388, 0.8284], ["O", 0.4782, 0.3921, 0.6574], ["Hf", 0.3067, 0.923, 0.7671], ["Hf", 0.3967, 0.8362, 0.9154], ["O", 0.7215, 0.9707, 0.8547], ["O", 0.4911, 0.3651, 0.8065], ["O", 0.3491, 0.1247, 0.7524], ["Hf", 0.8047, 0.4261, 0.5696], ["O", 0.951, 0.3409, 0.5432], ["O", 0.2021, 0.7502, 0.7325], ["O", 0.2339, 0.7562, 0.8958], ["O", 0.5661, 0.1825, 0.9647], ["O", 0.6459, 0.9916, 0.7349], ["Hf", 0.5237, 0.6836, 0.7375], ["O", 0.1539, 0.9969, 0.799], ["O", 0.892, 0.8499, 0.9809], ["Hf", 0.7089, 0.0085, 0.6788], ["O", 0.531, 0.0477, 0.5917], ["O", 0.6915, 0.6259, 0.5983], ["O", 0.2793, 0.4952, 0.8431], ["O", 0.0908, 0.841, 0.651]]}, "structure_after_r2scan": {"lattice_angstrom": [[10.99, 0.0, 0.0], [0.0, 10.99, 0.0], [0.0, 0.0, 30.452]], "sites_fractional": [["Si", 0.0296, 0.0401, 0.457], ["Si", 0.2412, 0.2394, 0.454], ["Si", 0.9801, 0.4941, 0.4472], ["Si", 0.281, 0.7752, 0.4524], ["Si", 0.4786, 0.9857, 0.4518], ["Si", 0.7785, 0.2872, 0.4516], ["Si", 0.5209, 0.5447, 0.4512], ["Si", 0.7389, 0.7375, 0.4511], ["Ge", 0.1284, 0.3781, 0.4088], ["Si", 0.3752, 0.129, 0.4079], ["Ge", 0.1219, 0.8789, 0.4131], ["Si", 0.381, 0.6393, 0.4047], ["Ge", 0.6206, 0.382, 0.4107], ["Si", 0.8842, 0.138, 0.4097], ["Ge", 0.6277, 0.8821, 0.4086], ["Si", 0.8729, 0.631, 0.4042], ["Si", 0.0048, 0.254, 0.361], ["Ge", 0.2495, 0.0018, 0.3621], ["Si", 0.0017, 0.7551, 0.3622], ["Ge", 0.2543, 0.5048, 0.3616], ["Si", 0.4999, 0.252, 0.3626], ["Ge", 0.7574, 0.0081, 0.3628], ["Si", 0.5072, 0.7565, 0.3598], ["Ge", 0.7485, 0.5012, 0.3603], ["Si", 0.1236, 0.1264, 0.3158], ["Si", 0.3764, 0.3736, 0.3158], ["Si", 0.1236, 0.6264, 0.3158], ["Si", 0.3764, 0.8736, 0.3158], ["Si", 0.6236, 0.1264, 0.3158], ["Si", 0.8764, 0.3736, 0.3158], ["Si", 0.6236, 0.6264, 0.3158], ["Si", 0.8764, 0.8736, 0.3158], ["Si", 0.9986, 0.0014, 0.2717], ["Si", 0.2514, 0.2486, 0.2717], ["Si", 0.9986, 0.5014, 0.2717], ["Si", 0.2514, 0.7486, 0.2717], ["Si", 0.4986, 0.0014, 0.2717], ["Si", 0.7514, 0.2486, 0.2717], ["Si", 0.4986, 0.5014, 0.2717], ["Si", 0.7514, 0.7486, 0.2717], ["Ge", 0.1236, 0.3736, 0.2266], ["Si", 0.3764, 0.1264, 0.2266], ["Ge", 0.1236, 0.8736, 0.2266], ["Si", 0.3764, 0.6264, 0.2266], ["Ge", 0.6236, 0.3736, 0.2266], ["Si", 0.8764, 0.1264, 0.2266], ["Ge", 0.6236, 0.8736, 0.2266], ["Si", 0.8764, 0.6264, 0.2266], ["Si", 0.9986, 0.2486, 0.1804], ["Ge", 0.2514, 0.0014, 0.1804], ["Si", 0.9986, 0.7486, 0.1804], ["Ge", 0.2514, 0.5014, 0.1804], ["Si", 0.4986, 0.2486, 0.1804], ["Ge", 0.7514, 0.0014, 0.1804], ["Si", 0.4986, 0.7486, 0.1804], ["Ge", 0.7514, 0.5014, 0.1804], ["Si", 0.1236, 0.1264, 0.1353], ["Si", 0.3764, 0.3736, 0.1353], ["Si", 0.1236, 0.6264, 0.1353], ["Si", 0.3764, 0.8736, 0.1353], ["Si", 0.6236, 0.1264, 0.1353], ["Si", 0.8764, 0.3736, 0.1353], ["Si", 0.6236, 0.6264, 0.1353], ["Si", 0.8764, 0.8736, 0.1353], ["Si", 0.0003, 0.9995, 0.0909], ["Si", 0.25, 0.2485, 0.0899], ["Si", 0.0052, 0.4956, 0.0893], ["Si", 0.2508, 0.7446, 0.0914], ["Si", 0.5003, 0.0004, 0.0886], ["Si", 0.7546, 0.241, 0.0901], ["Si", 0.499, 0.4959, 0.0913], ["Si", 0.7486, 0.7498, 0.091], ["Ge", 0.1246, 0.3633, 0.0391], ["Si", 0.373, 0.1266, 0.0447], ["Ge", 0.1189, 0.8639, 0.0479], ["Si", 0.3657, 0.6123, 0.0461], ["Ge", 0.6193, 0.3602, 0.0476], ["Si", 0.8809, 0.1188, 0.042], ["Ge", 0.6215, 0.8687, 0.0412], ["Si", 0.8734, 0.6208, 0.0488], ["Si", 0.976, 0.2608, 0.9942], ["Ge", 0.2481, 0.9876, 0.0033], ["Si", 0.9807, 0.7521, 0.0041], ["Ge", 0.2734, 0.4684, 0.99], ["Si", 0.4839, 0.259, 0.9989], ["Ge", 0.7821, 0.9662, 0.9956], ["Si", 0.5145, 0.7064, 0.0065], ["Ge", 0.7498, 0.4889, 0.0053], ["O", 0.2351, 0.2295, 0.9137], ["O", 0.6511, 0.1794, 0.6511], ["O", 0.0694, 0.7097, 0.5579], ["Hf", 0.6192, 0.1016, 0.9088], ["Hf", 0.4855, 0.228, 0.6259], ["O", 0.574, 0.4612, 0.877], ["O", 0.4815, 0.6828, 0.8744], ["O", 0.3947, 0.6161, 0.7743], ["O", 0.3449, 0.89, 0.9742], ["O", 0.6157, 0.6011, 0.9933], ["O", 0.9794, 0.0056, 0.5075], ["Hf", 0.3833, 0.4024, 0.5442], ["O", 0.8058, 0.7768, 0.4971], ["O", 0.3063, 0.3035, 0.4959], ["Si", 0.5106, 0.9075, 0.6023], ["Hf", 0.4599, 0.5395, 0.8328], ["Si", 0.8676, 0.2186, 0.7607], ["O", 0.8966, 0.7843, 0.6071], ["Si", 0.7351, 0.6782, 0.7943], ["O", 0.3826, 0.8749, 0.6267], ["O", 0.2252, 0.5023, 0.9333], ["O", 0.2013, 0.5022, 0.5478], ["O", 0.1912, 0.2373, 0.6964], ["O", 0.8763, 0.9534, 0.6733], ["Si", 0.8398, 0.5639, 0.7102], ["O", 0.1198, 0.458, 0.6486], ["Hf", 0.0919, 0.3849, 0.7111], ["O", 0.8044, 0.7238, 0.8369], ["O", 0.7336, 0.4223, 0.6243], ["O", 0.4715, 0.5393, 0.5857], ["Si", 0.1786, 0.0947, 0.9131], ["O", 0.9357, 0.6394, 0.6811], ["O", 0.3784, 0.8812, 0.4676], ["O", 0.2522, 0.7933, 0.811], ["Si", 0.9598, 0.8955, 0.6362], ["Hf", 0.071, 0.1569, 0.8117], ["O", 0.1462, 0.0526, 0.9627], ["Hf", 0.0996, 0.6403, 0.906], ["O", 0.2294, 0.6529, 0.6389], ["O", 0.9744, 0.2634, 0.6282], ["O", 0.2687, 0.9855, 0.892], ["Hf", 0.8881, 0.8678, 0.5452], ["O", 0.4464, 0.9841, 0.8062], ["O", 0.8055, 0.4513, 0.8565], ["Hf", 0.188, 0.3696, 0.8768], ["O", 0.8036, 0.333, 0.786], ["O", 0.6933, 0.5893, 0.6998], ["Si", 0.284, 0.1261, 0.7022], ["O", 0.4235, 0.8295, 0.725], ["O", 0.0718, 0.0734, 0.8746], ["O", 0.9779, 0.9888, 0.5952], ["O", 0.4558, 0.6188, 0.6785], ["O", 0.8423, 0.6008, 0.7649], ["O", 0.7118, 0.5173, 0.5319], ["O", 0.7359, 0.2384, 0.4994], ["Hf", 0.9662, 0.1487, 0.5617], ["O", 0.5209, 0.9544, 0.9049], ["O", 0.1373, 0.1385, 0.4688], ["O", 0.6226, 0.1648, 0.7979], ["Hf", 0.2057, 0.6236, 0.7779], ["Hf", 0.2673, 0.8137, 0.6708], ["O", 0.0656, 0.4954, 0.7646], ["Hf", 0.9542, 0.4902, 0.8202], ["O", 0.2371, 0.698, 0.4955], ["Hf", 0.6654, 0.3263, 0.8356], ["O", 0.0461, 0.6745, 0.9657], ["O", 0.0375, 0.3282, 0.8388], ["O", 0.6187, 0.6546, 0.468], ["Hf", 0.5999, 0.5424, 0.6411], ["O", 0.762, 0.9972, 0.938], ["Hf", 0.4235, 0.1954, 0.8103], ["O", 0.5163, 0.2795, 0.5609], ["O", 0.4652, 0.52, 0.5005], ["O", 0.7418, 0.4846, 0.944], ["O", 0.883, 0.421, 0.7006], ["O", 0.7194, 0.7329, 0.9195], ["O", 0.3033, 0.3579, 0.6043], ["O", 0.7889, 0.223, 0.5817], ["Hf", 0.8142, 0.2838, 0.6549], ["O", 0.0148, 0.2546, 0.7536], ["O", 0.8726, 0.3689, 0.9881], ["O", 0.763, 0.9912, 0.5498], ["Hf", 0.3169, 0.4938, 0.6569], ["Si", 0.1366, 0.6198, 0.5233], ["Hf", 0.6028, 0.6034, 0.9217], ["Hf", 0.8146, 0.8521, 0.8894], ["O", 0.958, 0.5058, 0.5904], ["O", 0.531, 0.8186, 0.5601], ["O", 0.2537, 0.4788, 0.7178], ["O", 0.9987, 0.8153, 0.8859], ["O", 0.7476, 0.242, 0.8893], ["O", 0.4002, 0.3678, 0.9775], ["O", 0.991, 0.2437, 0.941], ["Hf", 0.6261, 0.9853, 0.7962], ["O", 0.2325, 0.9841, 0.7034], ["O", 0.5122, 0.199, 0.8683], ["O", 0.8134, 0.1814, 0.7126], ["O", 0.6176, 0.9035, 0.6399], ["O", 0.0144, 0.4762, 0.895], ["O", 0.8739, 0.3986, 0.4631], ["Hf", 0.5821, 0.6438, 0.547], ["O", 0.8958, 0.1093, 0.7956], ["O", 0.546, 0.0536, 0.492], ["O", 0.3831, 0.1331, 0.6638], ["O", 0.0352, 0.5666, 0.4893], ["Hf", 0.1072, 0.3615, 0.5889], ["Hf", 0.0381, 0.6435, 0.6245], ["Hf", 0.1462, 0.887, 0.8551], ["O", 0.1338, 0.1886, 0.5731], ["O", 0.4701, 0.7092, 0.9548], ["Hf", 0.6399, 0.1252, 0.5407], ["O", 0.0722, 0.6284, 0.833], ["O", 0.6647, 0.7897, 0.769], ["O", 0.6196, 0.5837, 0.7944], ["Hf", 0.8634, 0.3682, 0.9157], ["O", 0.2479, 0.2375, 0.8272], ["O", 0.486, 0.3904, 0.6569], ["Hf", 0.3052, 0.9224, 0.7656], ["Hf", 0.3945, 0.8369, 0.9143], ["O", 0.7213, 0.9693, 0.853], ["O", 0.4921, 0.3638, 0.8045], ["O", 0.3455, 0.1238, 0.7514], ["Hf", 0.8211, 0.4095, 0.5613], ["O", 0.9757, 0.324, 0.539], ["O", 0.203, 0.7473, 0.7312], ["O", 0.2323, 0.756, 0.8944], ["O", 0.5625, 0.1813, 0.9638], ["O", 0.6346, 0.9961, 0.7324], ["Hf", 0.5241, 0.6836, 0.7358], ["O", 0.1522, 0.9963, 0.7978], ["O", 0.8915, 0.8506, 0.9803], ["Hf", 0.7064, 0.0162, 0.6777], ["O", 0.5168, 0.0541, 0.5872], ["O", 0.671, 0.6592, 0.6021], ["O", 0.2809, 0.4947, 0.8415], ["O", 0.088, 0.8326, 0.6494]]}, "definitions": "The barrier for holes is the channel's valence edge less the insulator's, and that for electrons is the insulator's conduction edge less the channel's. By our own rule, the glass's valence edge passes over one filled level for every 20 anions, which in oxides usually puts it 0.2 to 0.7 eV under the highest, and with nitrogen can put it further. Its conduction edge passes over up to as many empty levels that are spread over fewer than ten atoms.", "run_times": ["r²SCAN and HSE06 on the channel's crystal in our DFT code (8 atoms): 120 s on 16 vCPUs (Intel Xeon).", "melt, quench and vibrations of the glass with PET-MAD, 6 runs (105 atoms): 2,193 to 2,435 s each on 4 vCPUs (AMD EPYC).", "r²SCAN relaxation of the glass in our DFT code, 6 runs (105 atoms): 224 to 977 s each on 16 vCPUs (AMD EPYC, Intel Xeon).", "levels of the glass in our DFT code, once with HSE06 and twice with dielectric-dependent PBE0, 6 runs (105 atoms): 405 to 776 s each on 16 vCPUs (AMD EPYC, Intel Xeon).", "melt and quench of the insulator on the channel with PET-MAD, 10 runs (224 atoms): 981 to 1,830 s each on 16 vCPUs (AMD EPYC).", "r²SCAN relaxation of the stack in our DFT code, 10 runs (224 atoms): 171 to 365 s each on 16 vCPUs (AMD EPYC, Intel Xeon)."]}